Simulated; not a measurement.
{"formula": "RuW2Te4", "space_group": "P1", "property": "relaxed structure and formation energy", "method": {"name": "r²SCAN+rVV10", "program": "our DFT code"}, "notes": ["A learned potential took the relaxation's first steps, and DFT finished it. No distortion of lower symmetry was looked for, except any that an order of spins or orbitals brings, so the crystal may be unstable against one.", "The values with spin–orbit coupling rest on a further run, with no atom moved. All the others leave it out. In our tests on six compounds, our DFT code and VASP differed by 0.01 eV per atom on average in the coupling's effect on the formation energy.", "The hull is built from a list of measured and predicted phases of these elements, in the same method. Most of those were relaxed by a learned potential and then loosely by DFT, which in a few left the potential's cell as it was.", "In our tests the cohesive energies of 22 transition metals missed by 0.4 eV per atom on average, and a compound carries its elements' errors in proportion.", "A label such as Ru1 counts that element's sites, in the structure's order.", "The formation energy is relative to hcp Ru, bcc W and trigonal Te.", "Our list of phases has no other structure of this formula, so none was compared.", "Its two gaps alone don't show whether spin–orbit coupling has inverted the bands.", "With spin–orbit coupling a gap in r²SCAN+rVV10 is usually too narrow, unless the bands are inverted, so it needn't be nearer the real one than the gap without."], "caution": "Some of these results are doubtful; see the notes after them.", "values": {"formation_energy_eV_per_atom": -0.17, "energy_above_hull_meV_per_atom": 56, "cohesive_energy_eV_per_atom": 4.96, "band_gap_eV": 0.24, "gap_is_direct": false, "least_direct_gap_eV": 0.47, "density_g_per_cm3": 9.18, "volume_Å3_per_atom": 25.3, "magnetic_order": "none", "formation_energy_with_spin_orbit_eV_per_atom": -0.149, "band_gap_with_spin_orbit_eV": 0.06, "least_direct_gap_with_spin_orbit_eV": 0.35, "dimensions_of_bonding": 3, "is_polar": true, "nearest_neighbours_Å": {"W–W": 2.63, "Ru–Te": 2.64, "W–Te": 2.71}, "neighbours": {"Ru1 and Ru2": "5 Te at 2.64 to 2.79 Å, 3 W at 2.69 to 2.78 Å and 1 Ru at 2.73 Å", "W1 and W4": "3 W at 2.63 to 2.69 Å, 5 Te at 2.71 to 2.86 Å and 1 Ru at 2.75 to 2.78 Å", "W2 and W3": "2 W at 2.63 to 2.69 Å, 2 Ru at 2.69 to 2.76 Å and 5 Te at 2.72 to 2.85 Å", "Te1": "3 W (1 at 2.71, 1 at 2.73 and 1 at 2.83 Å) and 1 Ru at 2.75 Å", "Te2, Te4 and Te5": "3 W at 2.73 to 2.86 Å and 1 Ru at 2.71 to 2.79 Å", "Te3": "2 Ru at 2.64 and 2.66 Å and 1 W at 2.72 Å", "Te6": "3 W (1 at 2.73, 1 at 2.74 and 1 at 2.76 Å)", "Te7": "2 Ru at 2.66 and 2.71 Å and 2 W at 2.72 and 2.84 Å", "Te8": "2 Ru at 2.71 and 2.79 Å and 2 W at 2.78 and 2.86 Å"}, "lowest_mixture_of_other_formulas": [{"formula": "RuTe2", "space_group": "Pnnm", "share_of_atoms": 0.429, "formation_energy_eV_per_atom": -0.413, "structure_is_from": "the Materials Project"}, {"formula": "WTe2", "space_group": "Pmn2_1", "share_of_atoms": 0.429, "formation_energy_eV_per_atom": -0.115, "structure_is_from": "the Materials Project"}, {"formula": "W", "share_of_atoms": 0.143}], "energy_above_that_mixture_meV_per_atom": 56}, "structure": {"cell": {"a": 7.042, "b": 7.111, "c": 7.123, "alpha": 92.56, "beta": 93.6, "gamma": 94.99}, "sites": [["Ru", "1a", 0, 0, 0], ["Ru", "1a", 0.1301, 0.6908, 0.1634], ["W", "1a", 0.0855, 0.4944, 0.8189], ["W", "1a", 0.2968, 0.8284, 0.8624], ["W", "1a", 0.7926, 0.6523, 0.9497], ["W", "1a", 0.9597, 0.7901, 0.6588], ["Te", "1a", 0.1669, 0.1304, 0.6859], ["Te", "1a", 0.2852, 0.6262, 0.522], ["Te", "1a", 0.3313, 0.0261, 0.2001], ["Te", "1a", 0.4209, 0.5043, 0.0366], ["Te", "1a", 0.6677, 0.9785, 0.7845], ["Te", "1a", 0.7413, 0.4475, 0.6141], ["Te", "1a", 0.8228, 0.8528, 0.2856], ["Te", "1a", 0.9186, 0.3529, 0.1458]], "relaxed_in": "r²SCAN+rVV10", "before_relaxation": {"source": "a guess, made by putting other elements into another crystal's structure, and relaxing or resizing it with learned potentials", "space_group": "P1", "cell": {"a": 7.136, "b": 7.185, "c": 7.2, "alpha": 92.81, "beta": 93.53, "gamma": 94.49}, "sites": [["Ru", "1a", 0, 0, 0], ["Ru", "1a", 0.1344, 0.6962, 0.1655], ["W", "1a", 0.0897, 0.5007, 0.8249], ["W", "1a", 0.2966, 0.8336, 0.8664], ["W", "1a", 0.7973, 0.6589, 0.9561], ["W", "1a", 0.9624, 0.7937, 0.6653], ["Te", "1a", 0.1655, 0.133, 0.6913], ["Te", "1a", 0.2801, 0.6321, 0.5277], ["Te", "1a", 0.3311, 0.0312, 0.2019], ["Te", "1a", 0.424, 0.5143, 0.0337], ["Te", "1a", 0.6683, 0.9791, 0.7909], ["Te", "1a", 0.7486, 0.4549, 0.6221], ["Te", "1a", 0.8278, 0.8572, 0.2909], ["Te", "1a", 0.9252, 0.3621, 0.1433]]}}, "notes_on_the_results": {"notes": ["With a gap as narrow as this crystal's, r²SCAN+rVV10 can put the wrong valley lowest, as it does in Ge.", "Through its 5 Te, each Ru shares edges with 1 Ru and 4 W, and corners with 1 Ru (Ru–Te–Ru 130°) and 3 W. Through their 5 Te, W1 and W4 each share edges with 2 Ru and 3 W, and corners with 1 Ru and 3 W (W–Te–W 128 to 136°). Through their 5 Te, W2 and W3 each share edges with 2 Ru and 3 W, and corners with 2 Ru and 2 W (W–Te–W 128 to 136°).", "The relaxed crystal is itself among the listed phases, one built by analogy with a form of RuMo₂Te₄.", "No lower state came from starting with parallel or opposed spins.", "The band gap is indirect, from a point near k = (0.15, 0.03, 0.09) to the zone-boundary point k = (−0.5, 0.5, 0.5). The least direct gap lies at the zone-boundary point k = (0, 0.5, −0.5). Here k is in the reciprocal axes of the conventional cell.", "In r²SCAN+rVV10, a gap as narrow as this crystal's is often half the real one, or less."], "on_the_method": {"known_error": "On compounds with a large volume per atom in our tests, it missed measured formation enthalpies by 0.06 eV per atom and volumes by 1.7% on average. Its competing phases and elements may have used any of our builds. Put on one zero, their energies agreed within 0.13 meV per atom in nine of ten, but about one magnetic run in fifty ended in another state."}}, "run_times": {"relaxation_and_ground_state": ["The learned potential PET-MAD, first guess at the structure, which DFT may not use (14 atoms): 9 s on 4 vCPUs (AMD EPYC).", "Our DFT code, r²SCAN+rVV10 single point, 15 runs: from 8 s (14 atoms, 48 k-points, light settings) to 34 s (28 atoms, 24 k-points, spin-polarised, light settings) on 16 vCPUs (AMD EPYC), summing to 5.4 min.", "Our DFT code, r²SCAN+rVV10 single point, 5 runs (14 atoms): from 20 s (36 k-points, light settings) to 26 s (36 k-points) on 4 vCPUs (AMD EPYC), summing to 1.9 min.", "Our DFT code, r²SCAN+rVV10 relaxation (14 atoms, 54 k-points, 7 steps): 29 s on 16 vCPUs (AMD EPYC).", "Our DFT code, r²SCAN+rVV10 single point with band energies, 3 runs (14 atoms, 90 k-points): from 21 s (bands at 30 k-points) to 53 s (bands at 215 k-points) on 16 vCPUs (AMD EPYC), summing to 1.8 min.", "Our DFT code, r²SCAN+rVV10+SOC single point with band energies, 2 runs (14 atoms, 36 k-points): 40 s (bands at 13 k-points) and 51 s (with a search for the band edges over many further k-points) on 16 vCPUs (AMD EPYC).", "Together these used 2.6 vCPU-hours."]}}